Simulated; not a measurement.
{"formula": "LaZrSbO6", "space_group": "P-31c", "property": "elastic stiffness", "method": {"name": "r²SCAN, from the stresses under strains of about 1% with the atoms relaxed, at 0 K", "program": "dft", "known_error": "In our tests of r²SCAN on semiconductors and insulators without moments, the bulk modulus was typically 6% from the measured one (167 crystals), and the shear modulus 4%, mostly too high (57)."}, "notes": ["The constants are the independent ones, in Voigt's notation, with x along a and y in the plane of a and b.", "The first three moduli are a polycrystal's, as Hill's means of Reuss's and Voigt's bounds, and they give the sound speeds and the Debye temperature. The hydrostatic bulk modulus is a single crystal's, in the limit of zero pressure. The minimum conductivity is Cahill's estimate of what vibrations alone would carry in the same solid fully disordered, at high temperature, and isn't the crystal's.", "An elastically stable crystal can still have unstable vibrations.", "The values leave out spin–orbit coupling.", "The remaining notes are on the crystal's structure and ground state.", "The gap in r²SCAN is typically 20 to 30% too narrow, by our tests."], "values": {"bulk_modulus_GPa": 137, "shear_modulus_GPa": 55.8, "young_modulus_GPa": 147, "poisson_ratio": 0.32, "elastically_stable": true, "elastic_constants_GPa": {"C11": 257, "C12": 129, "C13": 94.4, "C33": 149, "C44": 58.1, "C15": 19.4}, "density_g_per_cm3": 5.69, "hydrostatic_bulk_modulus_GPa": 129, "bulk_modulus_bounds_GPa": [129, 144], "shear_modulus_bounds_GPa": [52.6, 59.0], "universal_anisotropy_index": 0.72, "bulk_over_shear_modulus": 2.45, "young_moduli_along_x_y_z_GPa": [160, 160, 102], "linear_compressibilities_along_x_y_z_per_TPa": [1.37, 1.37, 4.99], "longitudinal_sound_speed_km_per_s": 6.09, "transverse_sound_speed_km_per_s": 3.13, "mean_sound_speed_km_per_s": 3.51, "debye_temperature_K": 428, "minimum_lattice_thermal_conductivity_W_per_m_K": 1.2}, "structure": {"cell": {"a": 5.422, "c": 10.268}, "sites": [["La", "2b", 0, 0, 0], ["Zr", "2c", "1/3", "2/3", 0.25], ["Sb", "2d", "2/3", "1/3", 0.25], ["O", "12i", 0.0158, 0.3753, 0.6422]], "relaxed_in": "r²SCAN", "starting_structure": "a calculated one from the Alexandria database"}, "ground_state": {"method": "r²SCAN", "program": "dft", "energy_above_hull_meV_per_atom": 48, "magnetic_order": "none"}, "run_times": {"this_property": ["r²SCAN relaxation in a fixed cell for the elastic constants, 5 runs (18 atoms, 75 k-points): from 6 s (1 step) to 16 s (6 steps) on 16 vCPUs (AMD EPYC), summing to 63 s."]}}